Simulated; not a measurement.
{"formula": "ScCu", "space_group": "Pm-3m", "property": "relaxed structure and ground state", "method": {"name": "vdW-DF-cx", "program": "VASP 6.6.1", "in_general": "The crystal is relaxed with density functional theory in VASP, a plane-wave PAW code, using vdW-DF-cx, a nonlocal van der Waals functional, with spin. DFT starts from a learned potential's guess (PET-MAD or PET-OMat) where that lies near the starting structure, and from the starting structure too where the guess goes far. A few collinear magnetic orders are tried wherever a moment survives, and the relaxation keeps the starting symmetry unless such an order lowers it. All this is at 0 K, for perfectly ordered crystals, without zero-point energy, spin–orbit coupling or a Hubbard U. VASP gives the energies, forces and stresses, and our own optimiser moves the atoms and the cell, with the stress corrected for the finite cutoff."}, "structure": {"cell": {"a": 3.217}, "sites": [["Sc", "1a", 0, 0, 0], ["Cu", "1b", 0.5, 0.5, 0.5]], "relaxed_in": "vdW-DF-cx", "starting_structure": "a measured one from the Crystallography Open Database", "before_relaxation": {"space_group": "Pm-3m", "cell": {"a": 3.256}, "sites": [["Sc", "1a", 0, 0, 0], ["Cu", "1b", 0.5, 0.5, 0.5]]}}, "values": {"volume_Å3_per_atom": 16.64, "density_g_per_cm3": 5.41, "formation_energy_eV_per_atom": -0.293, "band_gap_eV": 0.0, "magnetic_order": "none"}, "measured": ["Measured at an unlisted temperature: a = 3.256 Å (Transactions of the Metallurgical Society of AIME 224, 1082, 1962; COD 1523972). The relaxed volume is 3.5% smaller."], "notes_on_the_results": {"notes": ["Relaxed ScCu: space group Pm-3m, 2 atoms in the primitive cell, 16.64 Å³ per atom, 5.41 g/cm³", "Neighbours: Sc has 8 Cu at 2.79 Å and 6 Sc at 3.22 Å. Cu has 8 Sc at 2.79 Å and 6 Cu at 3.22 Å.", "Formation energy: −0.293 eV per atom, from hcp Sc (space group P6_3/mmc) and fcc Cu (space group Fm-3m).", "Magnetism: no moments. No lower state came from starting with parallel spins.", "Band gap (vdW-DF-cx): none, so it is a metal. The density of states at the Fermi level, averaged over about 0.1 eV, is 0.63 per eV per atom."]}, "run_times": {"this_calculation": ["VASP, vdW-DF-cx single point, 3 runs (2 atoms, light settings): from 12 s (1,372 k-points) to 21 s (1,372 k-points, spin-polarised) on 16 vCPUs, summing to 48 s.", "The learned potential PET-OMat, finite-difference Hessian to precondition DFT's relaxation, 2 runs (2 atoms): 7 to 8 s each on 4 vCPUs (Intel Xeon).", "VASP, vdW-DF-cx relaxation, 2 runs (2 atoms, 3 steps): 32 s (1,372 k-points) and 53 s (3,456 k-points) on 16 vCPUs.", "VASP, vdW-DF-cx single point with band energies (2 atoms, 1,372 k-points, bands at 140 k-points): 26 s on 16 vCPUs (AMD EPYC).", "Together these used 43 vCPU-minutes."]}}